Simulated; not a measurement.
{"formula": "Sc3Ga2Ge3", "space_group": "I4cm", "property": "orbital make-up of the electronic states", "method": {"name": "r²SCAN, with Löwdin's projections of the states", "program": "our DFT code", "known_error": "In our tests on 61 crystals, our DFT code and VASP agreed within 0.05 eV on a centre and 1 point on a share nine times in ten, but another choice of orbitals often changes a share by 10 to 60% of itself, and typically moves a centre by 0.1 eV, or by 0.3 for an early metal's d and 0.7 for a metal's p."}, "notes": ["Our DFT code projects the states on free atoms' orbitals, made orthogonal by Löwdin's method, and our own script averages over energy, so counts and shares are approximate.", "A shell's centre is the mean energy of the middle 80% of its filled states, over all its element's atoms, and its marks are the means around their 10% and 90% points. Its count includes its share of the bonds, so a formally empty shell has one too.", "Energies are from the Fermi level, and states are counted down to −17 eV. A shell may have gaps between its marks, so its centre is a mean and needn't be a level. Weight in a distant band can pull a mark far out, and the centre too.", "Densities of states are of both spins, and are converged to about 5%, except beside narrow peaks and in dips. Those at the Fermi level are averaged over about 0.1 eV, so beside a steep edge they take in its tail.", "The rest of the states lies in shells that aren't named, such as most elements' outer s, or in no orbital, as between the atoms. Most metals' empty p shells aren't projected on, so their neighbours' counts and shares take in part of that weight.", "The d shell of Sc is wide enough to take in part of the neighbours' states, so its weight in the filled states and at the Fermi level can be too high."], "values": {"filled_shells": {"Sc 3d": {"electrons_per_atom": 2.0, "centre_eV": -2.12, "lower_mark_eV": -6.6, "upper_mark_eV": -0.4}, "Ga 4s": {"electrons_per_atom": 1.2, "centre_eV": -6.6, "lower_mark_eV": -11.0, "upper_mark_eV": -2.1}, "Ga 4p": {"electrons_per_atom": 2.2, "centre_eV": -3.91, "lower_mark_eV": -9.7, "upper_mark_eV": -1.0}, "Ge 4s": {"electrons_per_atom": 1.4, "centre_eV": -8.6, "lower_mark_eV": -11.1, "upper_mark_eV": -4.3}, "Ge 4p": {"electrons_per_atom": 2.9, "centre_eV": -2.97, "lower_mark_eV": -6.8, "upper_mark_eV": -0.8}}, "states_at_the_fermi_level_per_eV_per_atom": 0.45, "mean_states_per_eV_per_atom_in_ranges_from_the_fermi_level": {"−1.5 to 0 eV": 0.44, "−0.3 to 0 eV": 0.48, "0 to 0.3 eV": 0.32, "0 to 1.5 eV": 0.42}, "shares_at_the_fermi_level_percent": {"Sc 3d": 47, "Ge 4p": 31, "Ga 4p": 12, "Ga 4s": 4, "Ge 4s": 2, "the rest": 4}, "states_at_the_fermi_level_per_eV_per_atom_of_its_element": {"Sc 3d": 0.56, "Ga 4s": 0.074, "Ga 4p": 0.22, "Ge 4s": 0.028, "Ge 4p": 0.37}}, "structure": {"cell": {"a": 7.483, "c": 10.403}, "sites": [["Sc", "4a", 0, 0, 0], ["Sc", "8c", 0.1594, 0.6594, 0.2344], ["Ga", "8c", 0.1404, 0.6404, 0.918], ["Ge", "4a", 0, 0, 0.2509], ["Ge", "8c", 0.1499, 0.6499, 0.5511]], "relaxed_in": "r²SCAN", "starting_structure": "a calculated one, made by putting other elements into a structure from the Materials Project or the Crystallography Open Database and relaxing it with the learned potential PET-OMat"}, "ground_state": {"method": "r²SCAN", "program": "our DFT code", "energy_above_hull_meV_per_atom": 35, "magnetic_order": "none"}, "notes_on_the_results": {"notes": ["Within 1.5 eV of the Fermi level the density of states, per eV and atom and averaged over about 0.1 eV, is highest (0.77) at +1.45 eV. Within 1.5 eV of the Fermi level it is lowest (0.11) at +0.50 eV."]}, "run_times": {"this_property": ["Our DFT code, r²SCAN single point with density of states (16 atoms, 7×7×7 k-mesh, 13×13×13 k-mesh for the density of states): 54 s on 16 vCPUs (AMD EPYC)."]}}